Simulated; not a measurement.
{"formula": "C7H2BrCl2N", "space_group": "P2_1/c", "property": "Bader charges", "method": {"name": "r²SCAN+rVV10, with Bader's analysis of the density", "program": "our DFT code", "known_error": "In our tests on over 100 crystals, our DFT code's and VASP's mean charges of an element differed by 0.01 e in the median, and by about 0.3 e at most, in perchlorates, where our DFT code's match a calculation with all the electrons."}, "notes": ["Sites are numbered by element in the order of the structure's list, and are given only where an element's atoms differ by 0.05 e or more.", "A Bader charge is not an oxidation state: in a salt it's usually smaller, and in an alloy it also counts how the atoms share the space.", "Our own script averages the atoms' charges, and gives any maximum of the density on a bond between two like atoms of a non-metal or metalloid to those atoms.", "The remaining notes are on the crystal's structure and ground state.", "In a crystal of molecules, the gap in r²SCAN+rVV10 was typically 35 to 45% narrower than by G₀W₀ in our tests."], "values": {"mean_charges_e": {"C": 0.19, "H": 0.13, "N": -1.24, "Br": 0.01, "Cl": -0.19}, "charges_of_unlike_sites_e": {"C1": -0.09, "C2": 0.07, "C3": 0.1, "C4": 0.07, "C5": 0.16, "C6": 0.08, "C7": 0.96}, "mean_basin_volumes_Å3": {"C": 9.7, "H": 6.1, "N": 22.3, "Br": 36.6, "Cl": 28.4}}, "structure": {"cell": {"a": 3.831, "b": 11.681, "c": 17.651, "beta": 96.34}, "sites": [["C", "4e", 0.0333, 0.2189, 0.4514], ["C", "4e", 0.0644, 0.1681, 0.3813], ["C", "4e", 0.0619, 0.7273, 0.1843], ["C", "4e", 0.1219, 0.6742, 0.5427], ["C", "4e", 0.224, 0.665, 0.681], ["C", "4e", 0.248, 0.6174, 0.6087], ["C", "4e", 0.3626, 0.6074, 0.7483], ["H", "4e", 0.1398, 0.6353, 0.4878], ["H", "4e", 0.1888, 0.0855, 0.3767], ["N", "4e", 0.4824, 0.5604, 0.8027], ["Br", "4e", 0.2178, 0.1458, 0.5421], ["Cl", "4e", 0.0079, 0.6706, 0.2717], ["Cl", "4e", 0.4287, 0.0169, 0.1027]], "relaxed_in": "r²SCAN+rVV10", "starting_structure": "a measured one from the Crystallography Open Database"}, "ground_state": {"method": "r²SCAN+rVV10", "program": "our DFT code", "energy_above_hull_meV_per_atom": 290, "magnetic_order": "none"}, "run_times": {"this_property": ["Our DFT code, r²SCAN+rVV10 single point with Bader charges (52 atoms, 60 k-points): 29 s on 16 vCPUs (AMD EPYC)."]}}